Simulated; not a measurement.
{"formula": "ErBi2O4Br", "space_group": "P4/mmm", "property": "lattice thermal conductivity", "of": {"temperature_K": 300}, "method": {"name": "the phonons' Boltzmann equation with three-phonon, four-phonon and isotope scattering, and wave-like tunnelling between branches, on forces from r²SCAN", "program": "Our DFT code, phono3py 4.13 and FourPhonon 1.3, with our own scripts for the force constants", "known_error": "In our test of r²SCAN near 300 K on 44 crystals that are bonded in three dimensions, it lay typically 13% above single crystals' measured values and 50% above polycrystals', and one in ten was off by a factor of 2."}, "notes": ["The conductivity is a mean over directions, for the perfect lattice as it is at 0 K, whether or not that survives to this temperature.", "The force constants were fitted to the forces in 90 randomly displaced supercells, with Born charges found by perturbation theory in our DFT code with r²SCAN.", "The strongest bonds set the cubic forces' share, which says little of a loosely held atom.", "The carriers' medians are weighted by the heat that each mode carries, and that of the free path needn't be the product of the other two. These medians follow whichever modes still carry the heat, so more scattering can raise them.", "The carriers' speed along a direction is only its part that way, and the figures that name no direction are of the mean.", "Branches are counted from the lowest at each wavevector.", "The phonons' mesh has 1,125 wavevectors, and a listed mode's share of the heat is that of all its equivalent wavevectors together. The modes nearest Γ also stand for the longer waves that the mesh misses, so their shares, and those of the lowest frequencies, depend on the mesh.", "Tunnelling between branches is in the conductivity, and is left out of the shares of the heat and of the medians.", "The grains' walls are taken to scatter every phonon. The values by axis within one grain have the bulk crystal's tunnelling.", "The 4f levels of Er, which scatter phonons and hold heat in a real crystal, are left out.", "Wavevectors q are in the reciprocal axes of the conventional cell.", "The vibrations are calculated without spin–orbit coupling, which can shift them with such heavy atoms.", "Our tests of these vibrations against measurement had no crystal with a partly filled 4f shell in the core.", "The remaining notes are on the crystal's structure and ground state.", "Er is calculated as trivalent, with its 4f electrons held in the core, so their moment and levels are left out. Its PAW file is pslibrary's, regenerated with an added f projector that was set by agreement with VASP.", "The gap in r²SCAN is typically 20 to 30% too narrow, by our tests.", "With spin–orbit coupling a gap in r²SCAN is usually too narrow, so it needn't be nearer the real one than the gap without.", "The ground state's values with spin–orbit coupling are our DFT code's without it, plus the changes that VASP finds in r²SCAN, since our DFT code can't add it with our PAW files that hold 4f electrons in the core."], "caution": "Some of these results are doubtful; see the notes after them.", "values": {"conductivity_W_per_m_K": 6.6, "conductivity_by_axis_W_per_m_K": {"a": 9.2, "b": 9.2, "c": 1.4}, "isotopically_pure_conductivity_W_per_m_K": 6.6, "conductivity_in_100_nm_grains_W_per_m_K": 4.7, "conductivity_by_axis_within_one_100_nm_grain_W_per_m_K": {"a": 6.6, "b": 6.6, "c": 0.84}, "frequency_below_which_heat_is_carried_in_100_nm_grains_cm-1": {"50%": 71, "90%": 324}, "percent_of_heat_by_the_lowest_three_branches_in_100_nm_grains": 53, "lattice_thermal_diffusivity_mm2_per_s": 3.2, "isochoric_heat_capacity_MJ_per_m3_K": 2.06, "heat_carriers": {"median_free_path_nm": 34, "median_speed_km_per_s": 2.1, "median_lifetime_ps": 16, "percent_of_heat_capacity_that_carries_half_the_heat": 2.4}, "heat_carriers_along_the_best_direction": {"median_speed_km_per_s": 1.9, "median_lifetime_ps": 15, "percent_of_heat_capacity_that_carries_half_the_heat": 1.6}, "heat_carriers_along_the_worst_direction": {"median_speed_km_per_s": 1.2, "median_lifetime_ps": 38, "percent_of_heat_capacity_that_carries_half_the_heat": 0.16}, "frequency_below_which_heat_is_carried_cm-1": {"50%": 58, "90%": 294}, "percent_of_heat_by_frequency_cm-1": {"0 to 50": 45, "50 to 100": 34, "100 to 150": 8, "150 to 200": 1, "200 to 250": 1, "250 to 300": 3, "300 to 350": 5, "over 350": 5}, "percent_of_heat_by_branch": {"1": 18, "2": 27, "3": 20, "4": 5, "5": 4, "6": 3, "7 to 24": 23}, "modes_that_carry_the_most_heat": [{"branch": 2, "at": "q = (1/15, 0, 0)", "equivalent_wavevectors": 4, "frequency_cm-1": 18, "speed_km_per_s": 3.0, "lifetime_ps": 120, "percent_of_heat": 3.1}, {"branch": 3, "at": "q = (1/15, 0, 0)", "equivalent_wavevectors": 4, "frequency_cm-1": 26, "speed_km_per_s": 4.4, "lifetime_ps": 47, "percent_of_heat": 2.5}, {"branch": 3, "at": "q = (1/15, 1/15, 1/5)", "equivalent_wavevectors": 8, "frequency_cm-1": 42, "speed_km_per_s": 4.1, "lifetime_ps": 28, "percent_of_heat": 2.3}, {"branch": 2, "at": "q = (2/15, 1/15, 1/5)", "equivalent_wavevectors": 16, "frequency_cm-1": 33, "speed_km_per_s": 2.5, "lifetime_ps": 39, "percent_of_heat": 2.1}, {"branch": 1, "at": "q = (1/15, 0, 1/5)", "equivalent_wavevectors": 8, "frequency_cm-1": 20, "speed_km_per_s": 2.0, "lifetime_ps": 89, "percent_of_heat": 2.1}, {"branch": 3, "at": "q = (1/15, 0, 1/5)", "equivalent_wavevectors": 8, "frequency_cm-1": 30, "speed_km_per_s": 3.4, "lifetime_ps": 29, "percent_of_heat": 1.8}, {"branch": 3, "at": "q = (1/15, 1/15, 0)", "equivalent_wavevectors": 4, "frequency_cm-1": 40, "speed_km_per_s": 4.5, "lifetime_ps": 36, "percent_of_heat": 1.8}, {"branch": 3, "at": "q = (2/15, 1/15, 1/5)", "equivalent_wavevectors": 16, "frequency_cm-1": 59, "speed_km_per_s": 3.6, "lifetime_ps": 16, "percent_of_heat": 1.6}], "heat_capacity_weighted_anharmonic_linewidth_percent_of_frequency": 2.8, "cubic_forces_at_classical_thermal_displacements_percent_of_harmonic": 15, "four_phonon_percent_of_heat_carrying_phonons_scattering": 11, "tunnelling_percent_of_conductivity": 3}, "structure": {"cell": {"a": 3.858, "c": 9.241}, "sites": [["Er", "1a", 0, 0, 0], ["Bi", "2h", 0.5, 0.5, 0.2666], ["O", "4i", 0, 0.5, 0.1464], ["Br", "1b", 0, 0, 0.5]], "relaxed_in": "r²SCAN", "starting_structure": "a measured one from the Crystallography Open Database"}, "ground_state": {"method": "r²SCAN", "program": "our DFT code", "energy_above_hull_meV_per_atom": 0, "magnetic_order_without_4f_moments": "none"}, "notes_on_the_results": {"notes": ["The conductivity would be 16% higher without four-phonon scattering, and unchanged in the relaxation-time approximation.", "Our own correction for the longest sound waves, which phono3py's mesh samples poorly, gives 7% of the conductivity.", "Tunnelling isn't calculated again for the mean values without four-phonon scattering, with one isotope of each element and in grains, but is held at 0.22 W/(m K).", "By the fitted force constants, the lowest optical mode at Γ is 59 cm⁻¹, moving the atoms mostly perpendicular to c, with 96% of its kinetic energy on Bi; and the lowest mode of the waves that double the cell, at Z, is 23 cm⁻¹, moving the atoms mostly perpendicular to c, with 66% of its kinetic energy on Bi and 25% on Er. Under 40 cm⁻¹ the fit can be off by tens of cm⁻¹, and can hide a weak instability.", "A separate calculation of its harmonic spectrum, by frozen waves, found no imaginary mode at its own wavevectors.", "The remaining notes are on the crystal's structure and ground state.", "The ground state's band edges weren't searched for again with spin–orbit coupling, so its gap with that may be too wide."]}, "run_times": {"this_property": ["Drawing of randomly displaced supercells: 1 s on 4 vCPUs (AMD EPYC).", "Our DFT code, r²SCAN single point, 80 runs: from 13 s (24 atoms, 12 k-points) to 46 s (40 atoms, 10 k-points) on 4 vCPUs, summing to 37 min.", "Our DFT code, r²SCAN single point, 14 runs: from 12 s (40 atoms, 12 k-points) to 33 s (40 atoms, 3×3×3 k-mesh) on 16 vCPUs (AMD EPYC), summing to 3.9 min.", "Our DFT code, r²SCAN DFPT permittivity and Born charges with their ground state (8 atoms, 100 k-points, 400-point k-mesh for the field's response in a reduced basis, 1,176-point k-mesh for the sum of the electric susceptibility): 2.2 min on 4 vCPUs (AMD EPYC).", "phono3py and FourPhonon, phonon Boltzmann transport with three-phonon scattering and randomly sampled four-phonon processes, after a fit of force constants to given forces (8 atoms, 1,125 three-phonon q-points): 3.6 min on 16 vCPUs (AMD EPYC).", "Together these used 4.6 vCPU-hours."]}}